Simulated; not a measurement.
{"formula": "Cu6Hg3As4S12", "space_group": "R3", "property": "self-trapping of a carrier as a small polaron", "of": {"carrier": "electron"}, "method": {"name": "r²SCAN supercell at one k-point, searched from several distortions in PBEsol, with the carrier's self-interaction avoided by taking its energy from an orbital of the distorted, neutral cell and its forces from a run with a twentieth of it, and corrected for the cell's size", "program": "VASP 6.6.1, with our DFT code for the permittivities, and pydefect 0.10.1 for the correction", "known_error": "In 34 cases in oxides and halides, of which only three were free holes, it agreed with measurement on whether a carrier traps itself."}, "notes": ["Only a few of the crystal's bonds and sites were distorted, so a trap elsewhere isn't ruled out.", "The values leave out spin–orbit coupling.", "The remaining notes are on the crystal's structure and ground state.", "r²SCAN puts Cu's and Ag's filled d levels too high, so such a compound's gap is typically 0.6 to 1.1 eV too narrow, and can close."], "values": {"trapping_energy_eV": 0.0}, "structure": {"cell": {"a": 13.78, "c": 9.332}, "sites": [["Cu", "9b", 0.0347, 0.5964, 0], ["Cu", "9b", 0.0515, 0.1551, 0.6728], ["Hg", "9b", 0.109, 0.3638, 0.9971], ["As", "3a", 0, 0, 0.3093], ["As", "9b", 0.1698, 0.1164, 0.9906], ["S", "9b", 0.0386, 0.6099, 0.754], ["S", "9b", 0.0588, 0.1665, 0.4266], ["S", "9b", 0.11, 0.3448, 0.7197], ["S", "9b", 0.1933, 0.1295, 0.7486]], "relaxed_in": "r²SCAN", "starting_structure": "a measured one from the Crystallography Open Database"}, "ground_state": {"method": "r²SCAN", "program": "our DFT code", "energy_above_hull_meV_per_atom": 29, "magnetic_order": "none"}, "notes_on_the_results": {"notes": ["The supercell has 50 atoms, and its images lie 10.1 Å apart. In that cell, at one mean-value k-point, away from Γ, VASP relaxed five starting distortions with PBEsol, and then with r²SCAN the two lowest that stayed localised and the likeliest that didn't. In r²SCAN, at that k-point, the undistorted cell's lowest empty orbital is 48% on S, 23% on Hg, 15% on As and 14% on Cu, counting only what lies within spheres about the atoms, which would miss much of it if it is s-like.", "No self-trapped electron was found. Held on and around one Hg (one with 4 S neighbours), it costs 0.43 eV more than a free electron at the conduction-band bottom, and is on the verge of spreading out. So the trapping energy is given as 0. A large polaron, wider than the cell, isn't ruled out.", "A starting distortion around a single atom was calculated for As, Hg and Cu, and for no other element. A lower state may have been missed, since the starting structures covered one of the two sites of Cu."]}, "run_times": {"this_property": ["Our DFT code, r²SCAN DFPT permittivity and Born charges with their ground state (25 atoms, 3×3×3 k-mesh): 11 min on 16 vCPUs (AMD EPYC).", "Our DFT code, r²SCAN DFPT Γ-point phonons with their ground state (25 atoms, 3×3×3 k-mesh): 2.9 min on 16 vCPUs (AMD EPYC).", "pydefect, finite-size charge corrections, 6 runs: 2 to 5 s each on 4 vCPUs (AMD EPYC), summing to 21 s."]}}